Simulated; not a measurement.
{"formula": "C32H22O2", "space_group": "P-1", "property": "refractive index and optical absorption", "method": {"name": "r²SCAN+rVV10 by independent particles, moved to HSE06's gap, without excitons, local fields, phonons or spin–orbit coupling", "program": "dft", "known_error": "In our tests on three crystals of molecules or rare-gas atoms the refractive index was 6 to 9% too high, partly because their relaxed cells are denser than the measured ones."}, "notes": ["Local fields, which are strong in a molecule or a molecular ion, would lower the index most along its bonds, and can halve the birefringence, though they hardly changed a carbonate's.", "The onsets rest on HSE06's gap, which is too narrow in such crystals, and leave out excitons, which lower a real edge and so take back much of that error, or reverse it. In our two tests, that gap lay 0.3 and 0.4 eV above the measured edge of absorption.", "Coordinates of k are in the reciprocal axes of the conventional cell."], "caution": "The crystal's structure or ground state is in some doubt; see the notes after the results.", "values": {"refractive_index_at_long_wavelengths": 2.07, "electronic_permittivity": 4.38, "refractive_index_at_589_nm": 2.42, "refractive_index_at_589_nm_by_polarisation": {"at 12° from a": 1.78, "at 33° from b": 2.3, "at 26° from c": 3.16}, "birefringence_at_long_wavelengths": 0.696, "birefringence_at_589_nm": 1.382, "abbe_number": null, "onset_of_direct_absorption_at_1_per_μm_eV": 1.98, "onset_above_band_gap_eV": 0.04, "onset_of_direct_absorption_at_10_per_μm_eV": 2.41, "direct_absorption_at_589_nm_per_μm": 6.3, "efficiency_of_an_ideal_solar_cell_0.5_μm_thick_by_direct_absorption_percent": 19.7}, "structure": {"cell": {"a": 3.858, "b": 9.51, "c": 14.077, "alpha": 79.31, "beta": 87.06, "gamma": 86.11}, "sites": [["C", "2i", 0.0087, 0.1508, 0.485], ["C", "2i", 0.0331, 0.3022, 0.4683], ["C", "2i", 0.1523, 0.9216, 0.4288], ["C", "2i", 0.1645, 0.0726, 0.4137], ["C", "2i", 0.1985, 0.3733, 0.3871], ["C", "2i", 0.227, 0.4201, 0.8509], ["C", "2i", 0.2705, 0.867, 0.2628], ["C", "2i", 0.2965, 0.3715, 0.9476], ["C", "2i", 0.3092, 0.8373, 0.359], ["C", "2i", 0.3466, 0.1505, 0.3324], ["C", "2i", 0.3568, 0.831, 0.0949], ["C", "2i", 0.361, 0.296, 0.3191], ["C", "2i", 0.3629, 0.3427, 0.7819], ["C", "2i", 0.4258, 0.7841, 0.1926], ["C", "2i", 0.4227, 0.7969, 0.9226], ["C", "2i", 0.4953, 0.7538, 0.0253], ["H", "2i", 0.0806, 0.638, 0.4784], ["H", "2i", 0.0612, 0.5164, 0.829], ["H", "2i", 0.1037, 0.9592, 0.2322], ["H", "2i", 0.2137, 0.4888, 0.3758], ["H", "2i", 0.1908, 0.9272, 0.073], ["H", "2i", 0.1947, 0.4294, 1.0035], ["H", "2i", 0.3012, 0.3808, 0.7069], ["H", "2i", 0.4863, 0.0927, 0.2817], ["H", "2i", 0.4213, 0.266, 0.1252], ["H", "2i", 0.5095, 0.3521, 0.258], ["H", "2i", 0.4653, 0.7419, 0.39], ["O", "2i", 0.2109, 0.891, 0.8887]], "relaxed_in": "r²SCAN+rVV10", "starting_structure": "a measured one from the Crystallography Open Database"}, "ground_state": {"method": "r²SCAN+rVV10", "program": "dft", "energy_above_hull_meV_per_atom": 201, "magnetic_order": "none"}, "notes_on_the_results": {"notes": ["Every transition is moved up by 0.55 eV, which makes the least direct gap 1.98 eV, as in HSE06. The band gap in HSE06 is 1.94 eV, and without phonons nothing is absorbed between the two.", "The transition across r²SCAN+rVV10's least direct gap, at the zone-boundary point k = (0, 0.5, 0.5), is weak: its Kane energy 2|p|²/m is 0.34 eV, as a mean over polarisations. The first transition at that point whose mean Kane energy is 1 eV or more lies 1.94 eV higher.", "Some polarisation reaches 1 per μm at 1.98 eV, and at 2.52 eV all of them do, a spread of 0.54 eV. The first polarisation lies at 40° from c and the last at 56° from b, 82° apart.", "Up to 9 eV, the mean ε₂, smoothed by 0.1 eV, has 6 peaks, of which the lowest in energy and the most prominent are 5.5 at 2.5 eV, 5.9 at 4.0 eV, 5.2 at 4.6 eV and 1.8 at 6.6 eV.", "Light of 589 nm lies above the direct gap, so the index there is the real part of a complex one, which we haven't tested and which can change fast with the wavelength. The mean index doesn't rise from 656 nm to 486, where it is 2.39 and 2.08, so it has no Abbe number.", "The mean indices, the absorption, its onsets and the efficiency are from n and k averaged over the three principal polarisations, whose permittivities are the eigenvalues of the complex tensor. The electronic permittivity is the mean of those eigenvalues in the static limit, and so needn't be the mean index squared. At 589 nm the three polarisations have indices of 1.83, 2.30 and 3.14, and coefficients 4πk/λ of 1.5, 0.10 and 17 per μm. The principal polarisations aren't all linear here, so their indices differ from those of linear ones, which give the birefringence. The onsets that are given for single polarisations are for linear ones, which needn't be these. Where the polarisations differ much, a real film or powder can be far from their mean, depending on its grains' size and orientation.", "Sunlight (AM1.5G) offers 15.9 mA/cm² above the band gap of 1.94 eV, of which a film 500 nm thick on a mirror, with no reflection at its front, absorbs 13.0. With only the radiative loss of a perfect absorber with that gap, a film's efficiency would be 19.7%.", "At photon energies where a polarisation has a negative ε₁ and an ε₂ under 0.05, it reflects light and hardly absorbs it, so its k counts as zero in the absorption, the onsets and the efficiency.", "The remaining notes are on the crystal's structure and ground state.", "Its volume ends 6% smaller than in the measured structure from which it began. The calculation leaves out thermal and zero-point expansion.", "In our tests on crystals of molecules, so narrow a gap in r²SCAN+rVV10 was typically 25 to 40% narrower than HSE06's, which may itself be too narrow."]}, "run_times": {"this_property": ["HSE06 single point with band energies (56 atoms, 32 k-points, bands at 5 k-points): 42 s on 32 vCPUs (Intel Xeon).", "r²SCAN+rVV10 single point with independent-particle optics (56 atoms, 36 k-points, 209 bands, k·p interpolation between the k-points): 52 s on 16 vCPUs (Intel Xeon).", "r²SCAN+rVV10 single point with independent-particle optics (56 atoms, 36 k-points, 1 k-point for the optics, 66 empty bands): 14 s on 16 vCPUs (AMD EPYC).", "Together these used 40 vCPU-minutes."]}}